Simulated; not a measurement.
{"material": "I4/mmm ZrAl₃(101) on P6₃/mcm Hf₅Ge₃(10-11)", "family": "joints between two conductors", "design": {"substrate": "Hf5Ge3", "film": "ZrAl3", "fit": 1}, "method": "One abrupt interface between two stoichiometric slabs in vacuum, at 0 K, with the film strained to the substrate. Indices are on the axes of each space group's standard setting. Each crystal was relaxed beforehand in r²SCAN+rVV10 in VASP. The learned potential PET-MAD ranked its faces and endings, and with D3 chose the arrangement, and but for magnetic metals and some other magnets set the film's thinning and inner displacements and each slab's far face, which DFT holds as they are. r²SCAN+rVV10 in our DFT code (PAW, 480 eV, dipole correction) relaxed up to 6 Å on each side of the interface, and the same atoms of each slab alone, for up to three pairs of endings. The values are those of the pair with the highest work of separation less the cost of its two cuts, which is the potential's less what the bare slabs gain in DFT.", "check_against_measurements": {"summary": "The works were compared with published values for 30 pairs. The 6 pairs of solid elements, whose values rest on estimated surface energies, were 0.27 J/m² off (root mean square), but the 24 of a metal on a carbide, nitride or boride, mostly measured as liquid drops and then raised by 28% (the median by which the solid metals' calculated surface energies exceed their liquids' measured surface tensions), were 1.3 J/m² too high on average, and their differences hardly beat predicting none (1.15 against 1.26 J/m²). The work functions of 41 faces, nearly all of elements, were 0.31 eV off, and 0.11 eV too low on average. Works between other compounds, and the distance, are unchecked. About a fifth of the library was added after this comparison: most of its magnets, ordered alloys and semimetals, every crystal of over 24 atoms, and those with Pr, Nd or a noble gas.", "properties": {"work of separation": {"bar": "missed, with an error in a change of 1.18 J/m², against a bar of 0.45 and 1.44 for predicting no change", "least_change_taken_as_resolved": "1.45 J/m²"}, "contact potential": {"bar": "missed, with an error in a change of 0.41 eV, against a bar of 0.30 and 0.82 for predicting no change", "least_change_taken_as_resolved": "0.45 eV"}}}, "warnings": ["Nothing tests how far the two crystals would react in time, or whether this interface could be grown. Other faces, endings or oxygen contents can give very different values."], "caution": "Some of these results are doubtful; see the notes after them.", "substrate": {"formula": "Hf5Ge3", "space_group": "P6_3/mcm", "lattice_lengths_A": [7.929, 7.929, 5.502], "face": "(10-11)", "cells_in_the_ending": 1, "outer_planes_before_relaxing": "Hf₂, HfGe at 0.7 Å, HfGe at 1.1 Å, HfGe at 1.5 Å", "on_the_relaxed_bare_face": "each element's outermost atom lies at a depth of 0.0 Å for Hf and 0.3 Å for Ge", "bare_work_function_eV": 3.58}, "film": {"formula": "ZrAl3", "space_group": "I4/mmm", "lattice_lengths_A": [3.994, 3.994, 17.179], "face": "(101)", "cells_in_the_ending": 1, "outer_planes_before_relaxing": "Al, Al at 0.5 Å, Al at 1.0 Å, Zr at 1.5 Å", "on_the_relaxed_bare_face": "each element's outermost atom lies at a depth of 0.0 Å for Al and 1.4 Å for Zr", "note": "The lattice lengths are the unstrained crystal's, and the bare levels the strained film's.", "bare_work_function_eV": 4.55}, "fit": "4 cells of ZrAl₃(101) on 2 of Hf₅Ge₃(10-11), with [010] along [1-210], in 139.5 Å² and 192 atoms; the film is strained by −0.2% and −0.7% in the plane and +0.4% along its normal", "values": {"work_of_separation_J_per_m2": 3.13, "shortest_distance_across_A": 2.53, "contact_potential_eV": 0.97}, "standard_errors": {}, "definitions": {"work_of_separation_J_per_m2": "The energy to part the interface into two relaxed slabs, with the film still strained.", "shortest_distance_across_A": "The shortest distance between an atom of the substrate and one of the film.", "contact_potential_eV": "The film's work function less the substrate's, on the bare faces that join."}, "search": ["the learned potential PET-MAD, with D3's dispersion, relaxed 126 placings of 9 pairs of endings, and has a work of separation of 3.35 J/m² for this one", "Hf₅Ge₃ ends, before relaxing and in one cell of its face, in Hf₂, HfGe at 0.7 Å, HfGe at 1.1 Å, HfGe at 1.5 Å", "ZrAl₃ ends, before relaxing and in one cell of its face, in Al, Al at 0.5 Å, Al at 1.0 Å, Zr at 1.5 Å"], "other_endings": ["in the same DFT with Hf₅Ge₃ ending in Hf, HfGe at 0.6 Å, HfGe at 1.1 Å, HfGe at 1.5 Å (the cut goes through a plane of Hf₂, and leaves it partly filled, with Hf), which ranks 0.13 J/m² behind: contact potential +0.79 eV and work of separation 3.00 J/m², with a bare work function of 3.77 eV for Hf₅Ge₃ and Al–Ge nearest across (its joined cell's furthest atom, of Al, moved 2.05 Å; less sure, for a rearranged joined cell)", "in the same DFT with ZrAl₃ ending in Al, Zr at 0.5 Å, Al at 1.0 Å, Zr at 1.4 Å, which ranks 0.18 J/m² behind: contact potential +0.65 eV and work of separation 3.00 J/m², with a bare work function of 4.24 eV for ZrAl₃ and Al–Hf nearest across (its joined cell's furthest atom, of Al, moved 0.98 Å)"], "bonding": "shortest distance across 2.53 Å (Al–Ge, the film's atom first); contacts within 1.17 times their covalent radii and 0.7 Å of both atoms' shortest: Al–Ge 4.3 per nm² at 2.53–2.76 Å, Al–Hf 27.2 per nm² at 2.67–3.44 Å, Zr–Hf 5.0 per nm² at 2.87–3.51 Å", "structure": {"cell_A": [[7.929, 0.0, 0.0], [0.0, 17.598, 0.0], [0.0, 0.0, 38.4]], "symbols": "Ge Hf Hf Ge Hf Ge Hf Hf Ge Hf Hf Ge Hf Ge Hf Hf Ge Hf Hf Ge Hf Ge Hf Hf Ge Hf Hf Ge Hf Ge Hf Hf Ge Hf Hf Ge Hf Ge Hf Hf Ge Hf Hf Ge Hf Ge Hf Hf Ge Hf Hf Ge Hf Ge Hf Hf Ge Hf Hf Ge Hf Ge Hf Hf Ge Hf Hf Ge Hf Ge Hf Hf Ge Hf Hf Ge Hf Ge Hf Hf Ge Hf Hf Ge Hf Ge Hf Hf Ge Hf Hf Ge Hf Ge Hf Hf Al Al Zr Al Zr Al Al Al Al Al Zr Al Zr Al Al Al Al Al Zr Al Zr Al Al Al Al Al Zr Al Zr Al Al Al Al Al Zr Al Zr Al Al Al Al Al Zr Al Zr Al Al Al Al Al Zr Al Zr Al Al Al Al Al Zr Al Zr Al Al Al Al Al Zr Al Zr Al Al Al Al Al Zr Al Zr Al Al Al Al Al Zr Al Zr Al Al Al Al Al Zr Al Zr Al Al Al", "substrate_atoms": 96, "positions_from_the_learned_potential_A": [[5.6, 4.54, 7.22], [4.09, 6.89, 7.12], [2.02, 0.5, 7.71], [7.22, 0.72, 7.45], [0.06, 3.43, 7.68], [1.56, 5.72, 7.94], [6.98, 6.49, 8.66], [5.04, 2.0, 8.57], [2.45, 2.74, 9.13], [3.91, 5.12, 9.27], [1.98, 7.8, 9.59], [4.8, 7.74, 9.68], [0.03, 1.64, 9.99], [6.39, 3.96, 10.04], [1.0, 4.67, 10.68], [2.98, 0.28, 10.72], [5.52, 1.05, 11.3], [3.97, 3.38, 11.41], [5.94, 6.01, 11.79], [3.08, 6.02, 11.78], [3.95, 8.68, 12.17], [1.54, 2.21, 12.27], [6.93, 2.95, 12.86], [1.0, 7.37, 12.88], [6.39, 8.11, 13.46], [3.96, 1.65, 13.58], [2.01, 4.32, 13.91], [4.85, 4.31, 13.92], [3.97, 6.95, 14.32], [6.38, 0.49, 14.44], [1.01, 1.22, 15.02], [6.89, 5.68, 15.06], [1.52, 6.39, 15.59], [7.88, 8.67, 15.77], [5.92, 2.58, 16.08], [3.14, 2.57, 16.1], [3.99, 5.19, 16.42], [5.49, 7.56, 16.69], [2.91, 8.28, 17.17], [0.9, 3.88, 16.82], [6.35, 4.62, 17.81], [7.93, 6.8, 18.09], [1.99, 1.04, 18.19], [4.76, 0.83, 18.32], [4.08, 3.43, 18.79], [2.47, 5.75, 18.51], [5.03, 6.49, 19.56], [7.06, 2.14, 19.03], [1.63, 13.34, 7.22], [0.12, 15.69, 7.12], [5.99, 9.3, 7.71], [3.26, 9.52, 7.45], [4.03, 12.23, 7.68], [5.52, 14.52, 7.94], [3.02, 15.29, 8.66], [1.07, 10.8, 8.57], [6.41, 11.54, 9.13], [7.87, 13.92, 9.27], [5.94, 16.59, 9.59], [0.84, 16.54, 9.68], [3.99, 10.44, 9.99], [2.42, 12.76, 10.04], [4.96, 13.47, 10.68], [6.94, 9.08, 10.72], [1.56, 9.85, 11.3], [0.01, 12.18, 11.41], [1.97, 14.8, 11.79], [7.04, 14.82, 11.78], [7.92, 17.48, 12.17], [5.51, 11.01, 12.27], [2.96, 11.75, 12.86], [4.97, 16.17, 12.88], [2.42, 16.9, 13.46], [0.0, 10.45, 13.58], [5.93, 13.11, 13.92], [0.86, 13.1, 13.9], [7.92, 15.76, 14.29], [2.39, 9.26, 14.42], [4.92, 9.99, 15.04], [2.95, 14.47, 14.96], [5.48, 15.19, 15.62], [3.95, 17.5, 15.76], [1.89, 11.32, 16.04], [7.02, 11.31, 16.13], [7.89, 13.96, 16.37], [1.54, 16.39, 16.59], [6.93, 17.06, 17.25], [4.88, 12.66, 17.01], [2.35, 13.47, 17.52], [3.89, 15.71, 18.03], [5.59, 9.78, 18.37], [0.72, 9.58, 18.29], [7.75, 12.24, 18.72], [6.3, 14.55, 18.46], [1.07, 15.12, 19.18], [2.72, 11.3, 19.05], [1.25, 14.05, 31.28], [3.23, 15.55, 30.67], [3.23, 8.73, 30.31], [1.25, 10.73, 30.07], [3.23, 12.76, 29.52], [1.25, 14.95, 28.78], [1.25, 8.31, 28.38], [3.23, 10.34, 28.0], [1.25, 12.37, 27.53], [3.23, 14.46, 26.95], [1.25, 16.68, 26.44], [1.25, 9.86, 26.0], [3.24, 11.82, 25.56], [1.26, 14.03, 25.07], [3.18, 16.11, 24.52], [3.28, 9.39, 24.07], [1.24, 11.48, 23.61], [3.21, 13.61, 23.22], [1.19, 15.75, 22.47], [1.31, 8.97, 22.07], [3.33, 10.97, 21.82], [1.28, 12.99, 21.2], [3.52, 14.22, 20.61], [3.23, 8.67, 20.05], [3.23, 5.25, 31.28], [5.21, 6.76, 30.67], [5.21, 17.53, 30.31], [3.23, 1.93, 30.07], [5.21, 3.97, 29.52], [3.23, 6.15, 28.78], [3.23, 17.11, 28.38], [5.21, 1.54, 28.0], [3.23, 3.57, 27.53], [5.21, 5.66, 26.95], [3.23, 7.88, 26.44], [3.23, 1.06, 26.0], [5.21, 3.02, 25.57], [3.21, 5.2, 25.01], [5.24, 7.27, 24.52], [5.11, 0.62, 24.02], [3.25, 2.7, 23.55], [5.23, 4.77, 23.11], [3.27, 7.03, 22.61], [3.08, 17.06, 20.61], [5.02, 1.96, 21.47], [3.3, 4.43, 21.29], [6.98, 4.3, 21.06], [5.88, 16.74, 20.02], [5.21, 14.05, 31.28], [7.19, 15.55, 30.67], [7.19, 8.73, 30.31], [5.21, 10.73, 30.07], [7.19, 12.76, 29.52], [5.21, 14.95, 28.78], [5.21, 8.31, 28.38], [7.19, 10.34, 28.0], [5.21, 12.37, 27.53], [7.19, 14.46, 26.95], [5.21, 16.68, 26.44], [5.21, 9.86, 26.0], [7.2, 11.81, 25.59], [5.2, 14.03, 25.06], [7.18, 16.1, 24.52], [7.18, 9.39, 24.0], [5.3, 11.54, 23.58], [7.23, 13.56, 23.33], [5.13, 15.77, 22.6], [5.26, 8.88, 21.8], [7.26, 10.94, 21.6], [5.22, 12.1, 19.96], [6.84, 14.11, 20.92], [7.24, 8.39, 20.19], [7.19, 5.25, 31.28], [1.25, 6.76, 30.67], [1.25, 17.53, 30.31], [7.19, 1.93, 30.07], [1.25, 3.97, 29.52], [7.19, 6.15, 28.78], [7.19, 17.11, 28.38], [1.24, 1.54, 28.0], [7.19, 3.57, 27.53], [1.24, 5.66, 26.95], [7.19, 7.88, 26.44], [7.19, 1.06, 26.0], [1.24, 3.02, 25.53], [7.2, 5.21, 25.02], [1.25, 7.29, 24.51], [1.29, 0.58, 24.01], [7.12, 2.72, 23.48], [1.21, 4.77, 23.01], [7.21, 6.93, 22.55], [7.09, 0.19, 22.29], [1.29, 2.08, 21.65], [1.31, 3.75, 19.52], [1.38, 6.53, 20.66], [0.46, 17.52, 20.13]], "relaxed_positions_A": [[5.6, 4.54, 7.22], [4.09, 6.89, 7.12], [2.02, 0.5, 7.71], [7.22, 0.72, 7.45], [0.06, 3.43, 7.68], [1.56, 5.72, 7.94], [6.98, 6.49, 8.66], [5.04, 2.0, 8.57], [2.45, 2.74, 9.13], [3.91, 5.12, 9.27], [1.98, 7.8, 9.59], [4.8, 7.74, 9.68], [0.03, 1.64, 9.99], [6.39, 3.96, 10.04], [1.0, 4.67, 10.68], [2.98, 0.28, 10.72], [5.52, 1.05, 11.3], [3.97, 3.38, 11.41], [5.94, 6.01, 11.79], [3.08, 6.02, 11.78], [3.95, 8.68, 12.17], [1.54, 2.21, 12.27], [6.93, 2.95, 12.86], [1.0, 7.37, 12.88], [6.39, 8.11, 13.46], [3.96, 1.65, 13.58], [2.0, 4.31, 13.93], [4.84, 4.29, 13.92], [3.97, 6.94, 14.31], [6.38, 0.47, 14.44], [1.0, 1.24, 15.0], [6.9, 5.66, 15.05], [1.52, 6.4, 15.61], [7.87, 8.66, 15.79], [5.93, 2.57, 16.07], [3.14, 2.57, 16.09], [3.98, 5.17, 16.45], [5.48, 7.55, 16.69], [2.88, 8.28, 17.2], [0.92, 3.87, 16.84], [6.35, 4.62, 17.79], [7.92, 6.8, 18.14], [2.0, 1.03, 18.16], [4.77, 0.83, 18.28], [4.07, 3.41, 18.79], [2.47, 5.76, 18.52], [5.02, 6.41, 19.65], [7.06, 2.16, 19.06], [1.63, 13.34, 7.22], [0.12, 15.69, 7.12], [5.99, 9.3, 7.71], [3.26, 9.52, 7.45], [4.03, 12.23, 7.68], [5.52, 14.52, 7.94], [3.02, 15.29, 8.66], [1.07, 10.8, 8.57], [6.41, 11.54, 9.13], [7.87, 13.92, 9.27], [5.94, 16.59, 9.59], [0.84, 16.54, 9.68], [3.99, 10.44, 9.99], [2.42, 12.76, 10.04], [4.96, 13.47, 10.68], [6.94, 9.08, 10.72], [1.56, 9.85, 11.3], [0.01, 12.18, 11.41], [1.97, 14.8, 11.79], [7.04, 14.82, 11.78], [7.92, 17.48, 12.17], [5.51, 11.01, 12.27], [2.96, 11.75, 12.86], [4.97, 16.17, 12.88], [2.42, 16.9, 13.46], [0.0, 10.45, 13.58], [5.95, 13.1, 13.93], [0.86, 13.09, 13.89], [7.93, 15.75, 14.29], [2.38, 9.24, 14.44], [4.93, 10.0, 15.0], [2.95, 14.46, 14.97], [5.49, 15.19, 15.62], [3.95, 17.48, 15.76], [1.91, 11.35, 16.04], [7.01, 11.3, 16.13], [7.89, 13.95, 16.38], [1.54, 16.37, 16.58], [6.93, 17.06, 17.24], [4.87, 12.67, 17.01], [2.37, 13.49, 17.54], [3.89, 15.72, 18.08], [5.6, 9.8, 18.31], [0.66, 9.57, 18.3], [7.73, 12.23, 18.74], [6.3, 14.56, 18.46], [1.05, 15.12, 19.18], [2.66, 11.29, 19.07], [1.25, 14.06, 31.33], [3.23, 15.57, 30.72], [3.23, 8.75, 30.36], [1.25, 10.75, 30.12], [3.23, 12.78, 29.57], [1.25, 14.96, 28.82], [1.25, 8.33, 28.43], [3.23, 10.36, 28.05], [1.25, 12.39, 27.57], [3.23, 14.48, 27.0], [1.25, 16.7, 26.49], [1.25, 9.88, 26.05], [3.24, 11.84, 25.61], [1.25, 14.04, 25.11], [3.18, 16.1, 24.56], [3.26, 9.42, 24.11], [1.25, 11.51, 23.64], [3.21, 13.61, 23.26], [1.18, 15.76, 22.47], [1.31, 9.0, 22.06], [3.33, 10.99, 21.84], [1.27, 12.99, 21.21], [3.51, 14.26, 20.65], [3.34, 8.69, 20.1], [3.23, 5.27, 31.33], [5.21, 6.77, 30.72], [5.21, 17.55, 30.36], [3.23, 1.95, 30.12], [5.21, 3.98, 29.57], [3.23, 6.17, 28.82], [3.23, 17.13, 28.43], [5.21, 1.56, 28.05], [3.23, 3.59, 27.57], [5.21, 5.68, 27.0], [3.23, 7.9, 26.49], [3.23, 1.08, 26.05], [5.22, 3.05, 25.61], [3.23, 5.23, 25.06], [5.25, 7.32, 24.55], [5.11, 0.66, 24.05], [3.26, 2.75, 23.6], [5.25, 4.82, 23.13], [3.28, 7.05, 22.63], [3.08, 17.11, 20.64], [5.04, 2.03, 21.49], [3.3, 4.46, 21.3], [7.06, 4.31, 21.13], [5.88, 16.78, 20.05], [5.21, 14.06, 31.33], [7.2, 15.57, 30.72], [7.2, 8.75, 30.36], [5.21, 10.75, 30.12], [7.2, 12.78, 29.57], [5.21, 14.96, 28.82], [5.21, 8.33, 28.43], [7.19, 10.36, 28.05], [5.21, 12.39, 27.57], [7.19, 14.48, 27.0], [5.22, 16.7, 26.49], [5.21, 9.88, 26.05], [7.21, 11.83, 25.63], [5.2, 14.06, 25.1], [7.18, 16.14, 24.55], [7.2, 9.42, 24.05], [5.29, 11.53, 23.63], [7.21, 13.56, 23.35], [5.11, 15.81, 22.61], [5.27, 8.92, 21.99], [7.23, 10.96, 21.62], [5.18, 12.13, 19.94], [6.82, 14.12, 20.92], [7.15, 8.43, 20.22], [7.2, 5.27, 31.33], [1.25, 6.77, 30.72], [1.25, 17.55, 30.36], [7.2, 1.95, 30.12], [1.25, 3.98, 29.57], [7.19, 6.17, 28.82], [7.2, 17.13, 28.43], [1.25, 1.56, 28.05], [7.2, 3.59, 27.57], [1.25, 5.68, 27.0], [7.2, 7.9, 26.49], [7.2, 1.08, 26.05], [1.25, 3.04, 25.59], [7.2, 5.23, 25.07], [1.26, 7.32, 24.55], [1.29, 0.6, 24.06], [7.15, 2.72, 23.55], [1.23, 4.78, 23.07], [7.23, 6.95, 22.56], [7.11, 0.24, 22.32], [1.33, 2.09, 21.68], [1.31, 3.76, 19.55], [1.41, 6.52, 20.7], [0.47, 17.54, 20.15]], "largest_force_eV_per_A": 0.074}, "notes_on_the_results": {"warnings": ["The joined cell has rearranged, moving an atom of Al in ZrAl₃ by 2.8 Å, and another search could end elsewhere.", "The crystals have begun to react or mix, and the values include that. These atoms have lost at least half of their shortest bonds to their own crystal, and are bonded to the other: 1 Al of ZrAl₃ (from Al to Hf) and 1 Al of ZrAl₃ (from Zr to Ge)."]}, "run_times": ["structure search with the learned potential PET-MAD and D3 (192 atoms): 826 s on 16 vCPUs (AMD EPYC).", "r²SCAN+rVV10 relaxation of a slab in our DFT code, 7 runs (96 to 192 atoms): 86 to 1,282 s each on 16 vCPUs (Intel Xeon).", "r²SCAN+rVV10 single point of a slab in our DFT code, 7 runs (96 to 192 atoms): 55 to 788 s each on 16 vCPUs (AMD EPYC, Intel Xeon)."]}